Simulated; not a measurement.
{"material": "amorphous SiO₂/largely crystalline HfO₂ with an oxide layer of 50% In and 50% Li", "family": "dipole layers between amorphous silica and largely crystalline hafnia", "design": {"dopant": "Li", "codopant": "In", "share": 50}, "added_cations_1e14_per_cm2": {"In": 3.63, "Li": 3.63}, "method": "Learned potentials made this structure. NEP89 quenched the two films, and PET-MAD relaxed them, and then, with every mass set to 25 u, melted the middle of the stack at 5000 K, held it at 3200 K for 4.5 ps, cooled it to 1400 K in 9 ps and then to 100 K, and relaxed it. r²SCAN at 500 eV (PAW, Γ point, dipole correction) then relaxed it for up to 12 steps, towards 0.12 eV/Å. Atoms tagged 0 stayed where the potentials put them, and those tagged 2 moved as one body. The undoped stacks' and crystalline oxides' values were calculated beforehand in the DFT code, with the same PAW files. A threshold shift is the vacuum step of a blank, which is the same stack with a layer of HfO₂, less this stack's.", "check_against_measurements": "This method missed its check: for six elements, differences between mean shifts were 0.32 V off, where 0.25 was allowed and predicting no change gives 0.44. That supports a large change's direction, and not its size. The other quantities are unchecked. No measured shift was compared for In. No measured shift was compared for Li.", "limits": "There is no silicon channel, gate metal or fixed charge, and the layer was put at the interface by hand. The potentials have no explicit long-range electrostatics. PET-MAD's energies favour large dipoles more than r²SCAN's do, so it probably exaggerates differences between layers. The slab's free faces can set its gap. The melt's height is fixed by an assumed volume for each oxide, which the added thickness mostly repeats.", "note": "This is one small glass. Its step scatters from glass to glass by 0.6 to 1.2 V, depending on the layer, so only the mean of many is a prediction. A state's shares are as the DFT code divides it among the atoms, and another division would give other shares.", "zero_of_the_shifts": "The blank only adds HfO₂ to HfO₂, which should shift nothing, yet its vacuum step lies 0.26 ± 0.05 V from that of the stack with no layer, for an unknown cause. So the zero of these shifts is unsure by about that much, and those from the blank were mostly more negative than the measured ones.", "threshold_shift_of_all_cells_V": {"mean": -0.662, "standard_error": 0.074, "cells": 127, "mean_from_the_stack_with_no_layer": -0.394}, "r2SCAN": {"vacuum_step_hafnia_less_silica_eV": 0.12, "slab_gap_eV": 2.61, "highest_filled_state_shares": {"O": 0.95, "Si": 0.0, "Hf": 0.05, "In": 0.0, "Li": 0.0}, "lowest_empty_state_shares": {"O": 0.55, "Si": 0.07, "Hf": 0.03, "In": 0.34, "Li": 0.01}, "threshold_shift_V": -1.794, "largest_force_left_eV_per_angstrom": 0.092, "dopants": {"In": {"effective_coordination_number": 4.66, "oxygen_bond_angstrom": 2.123, "share_of_its_oxygens_on_Si": 0.76, "share_of_its_oxygens_on_Hf": 0.53}, "Li": {"effective_coordination_number": 3.18, "oxygen_bond_angstrom": 1.978, "share_of_its_oxygens_on_Si": 0.46, "share_of_its_oxygens_on_Hf": 0.54}}, "Si_O_Si_bridges": 40, "oxygens_on_one_Si": 17, "O_O_bonds": 0}, "structure_from_the_learned_potentials": {"cell_angstrom": [10.5, 10.5, 28.0], "elements": "O O O Si O O O Si Si Si O O O O Si O O O O O O O O O O Si Si O O O Si Si O Si O O Si O O O Si Si Si O Si O O Si O O O O O O O O Si O Si O O Si Si O Si O Si Si O Si O O O Hf O O Hf O O Hf O O O Hf O O Hf Hf Hf O O Hf Hf O O O Hf Hf O O O O O O O Hf O Hf Hf Hf O O O O O O O Hf O O Hf O O Hf O Hf O O O Hf Hf O Hf O O O O O O O O Hf Hf O In O O O O Li Li Li O In O In Li O O In", "tags": "1001110110101101100000101001101011100010000010100111001000101100001101112212211111121222211122112122221221111212122211112211211111112121122221211111111111111111", "positions_angstrom": [[9.062, 9.059, 13.567], [8.244, 7.063, 5.007], [1.873, 1.411, 6.826], [4.116, 4.367, 13.653], [3.519, 5.268, 12.389], [2.586, 6.11, 9.922], [1.326, 9.439, 7.096], [6.818, 6.068, 10.872], [0.506, 2.393, 9.419], [7.905, 9.722, 8.303], [6.737, 4.482, 11.473], [9.821, 8.393, 6.286], [8.508, 6.355, 11.186], [0.062, 9.412, 10.975], [4.308, 3.884, 6.216], [2.302, 10.163, 12.03], [4.403, 3.741, 10.361], [9.495, 9.501, 8.632], [7.973, 9.884, 5.092], [5.726, 4.216, 5.492], [7.394, 2.097, 5.36], [3.8, 10.243, 7.321], [6.657, 9.785, 14.302], [7.485, 3.846, 7.409], [7.154, 5.762, 9.162], [7.238, 3.66, 5.796], [0.405, 1.994, 6.576], [1.173, 0.965, 9.837], [5.138, 6.388, 10.446], [1.698, 5.361, 7.563], [2.537, 8.819, 12.956], [2.68, 9.256, 7.943], [1.858, 3.405, 9.274], [1.491, 10.097, 10.627], [7.848, 0.23, 12.05], [7.784, 0.582, 7.422], [1.443, 4.853, 6.032], [3.001, 4.612, 5.521], [5.184, 5.321, 14.44], [8.394, 4.509, 5.018], [8.338, 4.94, 8.267], [3.43, 1.327, 7.216], [1.965, 6.646, 8.502], [0.536, 7.417, 8.559], [6.569, 0.308, 11.004], [4.382, 4.26, 7.82], [9.496, 4.433, 9.22], [0.031, 8.687, 7.688], [7.431, 8.528, 7.264], [2.442, 9.367, 9.537], [4.954, 3.166, 12.861], [6.278, 1.913, 10.823], [0.649, 3.451, 5.939], [0.347, 5.81, 5.229], [7.118, 10.029, 9.662], [4.195, 2.248, 6.129], [9.213, 5.822, 5.544], [9.158, 5.789, 7.171], [5.595, 3.269, 11.388], [9.852, 1.128, 5.696], [3.297, 7.771, 11.873], [0.121, 5.459, 13.895], [8.248, 0.815, 5.868], [3.086, 7.684, 7.883], [8.273, 8.459, 5.849], [10.147, 2.132, 7.971], [3.639, 6.342, 11.185], [3.5, 3.414, 9.078], [3.798, 1.894, 8.688], [8.068, 10.348, 13.666], [6.523, 6.967, 12.393], [5.319, 10.017, 11.533], [9.186, 1.028, 20.717], [5.262, 9.865, 21.418], [0.267, 2.59, 19.092], [3.988, 2.722, 22.615], [5.461, 6.185, 21.105], [7.614, 8.825, 17.763], [9.5, 7.899, 20.215], [3.911, 4.098, 18.505], [2.392, 4.873, 17.374], [10.157, 5.736, 18.884], [2.784, 9.935, 18.05], [2.882, 7.748, 22.361], [9.247, 6.451, 13.972], [1.094, 4.398, 20.922], [5.355, 2.652, 21.075], [7.815, 0.985, 22.253], [0.424, 6.394, 20.905], [2.983, 3.713, 14.589], [7.761, 4.12, 14.805], [0.972, 10.267, 17.089], [2.641, 4.401, 22.224], [3.442, 9.702, 22.81], [8.925, 3.838, 20.427], [7.184, 6.941, 20.083], [0.023, 2.596, 21.182], [4.318, 0.767, 18.45], [6.061, 8.133, 21.907], [6.91, 5.973, 22.602], [3.848, 4.305, 20.579], [6.376, 4.371, 20.698], [6.803, 7.133, 15.446], [8.776, 9.506, 22.215], [1.187, 8.343, 21.452], [9.414, 3.745, 18.439], [10.367, 10.061, 18.687], [8.442, 7.193, 18.457], [9.15, 2.836, 15.353], [8.036, 7.607, 21.776], [1.006, 6.085, 15.079], [9.184, 2.655, 22.734], [8.338, 2.549, 17.189], [1.51, 2.731, 22.787], [1.612, 6.156, 22.666], [1.166, 0.739, 21.246], [5.028, 9.526, 19.288], [1.888, 3.21, 16.204], [1.362, 8.312, 16.455], [5.138, 4.16, 16.952], [10.273, 9.835, 20.653], [3.915, 7.775, 20.703], [4.715, 6.099, 18.779], [0.952, 6.324, 17.302], [6.199, 0.042, 22.993], [5.744, 6.005, 16.907], [8.59, 1.193, 14.355], [3.007, 2.33, 17.638], [9.603, 7.059, 16.742], [3.668, 8.087, 18.644], [10.246, 8.142, 15.169], [0.488, 5.82, 12.287], [7.948, 4.299, 22.1], [10.497, 4.072, 16.63], [6.479, 0.924, 20.688], [1.87, 7.13, 18.938], [5.564, 0.624, 16.965], [6.709, 2.738, 22.583], [9.34, 6.031, 22.112], [3.865, 0.926, 20.739], [4.066, 6.013, 22.624], [7.166, 5.842, 14.076], [2.741, 1.121, 22.386], [5.182, 2.546, 19.005], [5.382, 8.641, 13.004], [7.464, 5.598, 17.763], [0.83, 1.529, 16.021], [3.679, 8.998, 14.068], [1.088, 8.304, 13.464], [6.357, 2.554, 17.237], [9.577, 0.709, 11.251], [8.705, 10.366, 17.696], [10.316, 3.879, 13.895], [9.902, 7.78, 12.04], [10.144, 2.575, 10.8], [9.717, 4.539, 11.221], [5.335, 5.88, 8.571], [9.776, 9.807, 16.07], [4.715, 7.852, 16.924], [6.191, 9.257, 16.345]]}, "structure_after_r2SCAN": {"cell_angstrom": [10.5, 10.5, 28.0], "elements": "O O O Si O O O Si Si Si O O O O Si O O O O O O O O O O Si Si O O O Si Si O Si O O Si O O O Si Si Si O Si O O Si O O O O O O O O Si O Si O O Si Si O Si O Si Si O Si O O O Hf O O Hf O O Hf O O O Hf O O Hf Hf Hf O O Hf Hf O O O Hf Hf O O O O O O O Hf O Hf Hf Hf O O O O O O O Hf O O Hf O O Hf O Hf O O O Hf Hf O Hf O O O O O O O O Hf Hf O In O O O O Li Li Li O In O In Li O O In", "tags": "1001110110101101100000101001101011100010000010100111001000101100001101112212211111121222211122112122221221111212122211112211211111112121122221211111111111111111", "positions_angstrom": [[9.072, 9.14, 13.4], [8.244, 7.063, 5.007], [1.873, 1.411, 6.826], [4.202, 4.424, 13.568], [3.568, 5.314, 12.324], [2.59, 6.115, 9.904], [1.326, 9.439, 7.096], [6.824, 6.103, 10.799], [0.53, 2.406, 9.4], [7.905, 9.722, 8.303], [6.718, 4.53, 11.41], [9.821, 8.393, 6.286], [8.517, 6.32, 11.173], [0.089, 9.522, 10.934], [4.308, 3.884, 6.216], [2.351, 10.248, 11.982], [4.396, 3.767, 10.335], [9.495, 9.501, 8.632], [7.973, 9.884, 5.092], [5.726, 4.216, 5.492], [7.394, 2.097, 5.36], [3.8, 10.243, 7.321], [6.709, 9.93, 14.206], [7.485, 3.846, 7.409], [7.162, 5.823, 9.101], [7.238, 3.66, 5.796], [0.405, 1.994, 6.576], [1.262, 0.996, 9.738], [5.14, 6.419, 10.359], [1.698, 5.361, 7.563], [2.581, 8.884, 12.881], [2.68, 9.256, 7.943], [1.862, 3.435, 9.242], [1.534, 10.162, 10.591], [7.856, 0.297, 11.92], [7.784, 0.582, 7.422], [1.443, 4.853, 6.032], [3.001, 4.612, 5.521], [5.29, 5.398, 14.291], [8.394, 4.509, 5.018], [8.338, 4.94, 8.267], [3.43, 1.327, 7.216], [1.965, 6.646, 8.502], [0.536, 7.417, 8.559], [6.549, 0.356, 10.93], [4.382, 4.26, 7.82], [9.45, 4.412, 9.261], [0.031, 8.687, 7.688], [7.431, 8.528, 7.264], [2.461, 9.363, 9.532], [4.996, 3.178, 12.806], [6.284, 1.96, 10.71], [0.649, 3.451, 5.939], [0.347, 5.81, 5.229], [7.057, 10.003, 9.616], [4.195, 2.248, 6.129], [9.213, 5.822, 5.544], [9.158, 5.789, 7.171], [5.611, 3.298, 11.326], [9.852, 1.128, 5.696], [3.332, 7.829, 11.802], [0.236, 5.595, 13.706], [8.248, 0.815, 5.868], [3.086, 7.684, 7.883], [8.273, 8.459, 5.849], [10.147, 2.132, 7.971], [3.665, 6.393, 11.132], [3.5, 3.418, 9.068], [3.798, 1.894, 8.688], [8.108, 10.444, 13.528], [6.545, 7.088, 12.238], [5.3, 10.103, 11.506], [9.246, 1.141, 20.506], [5.323, 9.978, 21.207], [0.321, 2.716, 18.855], [4.049, 2.835, 22.404], [5.522, 6.298, 20.894], [7.695, 8.925, 17.588], [9.563, 8.014, 20.003], [3.981, 4.218, 18.313], [2.412, 4.96, 17.237], [10.215, 5.837, 18.679], [2.826, 10.042, 17.842], [2.942, 7.86, 22.15], [9.356, 6.566, 13.823], [1.154, 4.511, 20.711], [5.416, 2.765, 20.864], [7.876, 1.098, 22.042], [0.485, 6.507, 20.694], [3.055, 3.796, 14.492], [7.86, 4.222, 14.599], [1.016, 10.404, 16.884], [2.702, 4.514, 22.013], [3.503, 9.815, 22.599], [8.977, 3.946, 20.21], [7.245, 7.038, 19.873], [0.084, 2.709, 20.971], [4.348, 0.889, 18.26], [6.121, 8.246, 21.696], [6.971, 6.086, 22.391], [3.908, 4.418, 20.368], [6.436, 4.484, 20.487], [6.885, 7.24, 15.232], [8.836, 9.619, 22.004], [1.248, 8.456, 21.241], [9.448, 3.86, 18.232], [10.434, 10.184, 18.478], [8.512, 7.284, 18.276], [9.237, 2.925, 15.175], [8.097, 7.72, 21.565], [1.134, 6.121, 14.912], [9.245, 2.768, 22.524], [8.39, 2.633, 16.961], [1.571, 2.844, 22.576], [1.672, 6.269, 22.455], [1.226, 0.852, 21.036], [5.081, 9.636, 19.059], [1.929, 3.317, 16.074], [1.392, 8.447, 16.253], [5.188, 4.266, 16.74], [10.333, 9.948, 20.442], [3.976, 7.888, 20.492], [4.781, 6.2, 18.557], [1.015, 6.438, 17.107], [6.26, 0.155, 22.782], [5.822, 6.096, 16.698], [8.7, 1.301, 14.12], [3.046, 2.423, 17.463], [9.664, 7.152, 16.552], [3.728, 8.206, 18.44], [10.262, 8.28, 15.015], [0.581, 5.967, 12.1], [8.008, 4.412, 21.889], [10.518, 4.184, 16.397], [6.539, 1.037, 20.477], [1.923, 7.259, 18.723], [5.59, 0.754, 16.766], [6.77, 2.85, 22.372], [9.401, 6.144, 21.901], [3.926, 1.039, 20.528], [4.127, 6.126, 22.413], [7.276, 5.937, 13.876], [2.801, 1.234, 22.175], [5.234, 2.658, 18.796], [5.434, 8.72, 12.978], [7.534, 5.689, 17.562], [0.817, 1.678, 15.802], [3.708, 9.061, 14.003], [1.121, 8.384, 13.352], [6.38, 2.635, 16.981], [9.647, 0.787, 11.341], [8.753, 10.494, 17.51], [10.325, 4.023, 13.556], [9.93, 7.832, 11.904], [10.208, 2.556, 10.796], [9.754, 4.507, 11.288], [5.331, 5.916, 8.533], [9.8, 9.955, 15.882], [4.77, 7.948, 16.711], [6.23, 9.378, 16.235]]}, "run_times": ["melt and quench of 2 cells with the learned potential PET-MAD, 64 runs (160 atoms): 4,083 to 8,524 s each on 4 vCPUs (AMD EPYC).", "r²SCAN relaxation, 127 runs (160 atoms): 105 to 904 s each on 16 vCPUs (AMD EPYC, Intel Xeon).", "HSE06 single point, 4 runs (160 atoms): 442 to 1,433 s each on 16 vCPUs (AMD EPYC, Intel Xeon)."]}